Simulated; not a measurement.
{"material": "SnSe₂ on Sb₂Te₂Se", "family": "stacked monolayers of unlike semiconductors", "design": {"first": "Sb2Te2Se", "second": "SnSe2"}, "what": "The band offsets of one monolayer on another. The barrier for an electron is the second sheet's conduction edge less the first's, and for a hole the first's valence edge less the second's. Where a sheet's two faces are of different elements, the one named last faces the other sheet. A polar sheet's free structure may be given either way up. No sheet's stability was tested. Structures are Cartesian, in Å.", "method": "Each free sheet is relaxed in r²SCAN+rVV10 within its structure type, after a rough relaxation in PBEsol. Its band edges against the vacuum are HSE06's, with r²SCAN's shift by spin–orbit coupling. A slightly strained common cell, relaxed in r²SCAN+rVV10, adds the dipole that joining makes. It stands for a twisted or incommensurate stack, on which the spacing and binding depend. The sheets' mixing of states and screening of each other are left out, as are excitons, and an alloy is one ordered cell. All is in VASP, without spin polarisation.", "check_against_measurements": {"summary": "No barrier for electrons was scored against a measurement in this family. Five between dichalcogenides of Mo, W or Pt were missed by 0.07 eV on average (Baranowski 2017, Li 2021, Catanzaro 2023, Zhao 2024, Zhang 2025). The one that was found for another sheet, from MoS₂ into BN, is converted from two measurements for holes that disagree (Xing 2020, Huberich 2026), and the calculation is 1.3 eV under their mean. The barrier for holes failed its check, mostly through doubtful measurements that it missed by up to 2.8 eV, as from WSe₂ into SnS₂ (Zribi 2019). It was 0.4 to 0.5 eV too small into BN from three dichalcogenides (Ulstrup 2019, Sushko 2020, Magorrian 2022), and 0.4 too large from MoSe₂ into PbI₂ (Xiao 2020). From WS₂ into GaS it is 0.97 eV, against 0.58 for stoichiometric GaS and 0.92 for a sulphur-poor film (Lu 2021). The least change below is a guess from those misses. No binding energy was checked.", "properties": {"barrier for electrons": {"bar": "unchecked", "least_change_taken_as_resolved": "0.6 eV"}}, "failed": {"barrier for holes": "an error in a change of 1.12 eV, against a bar of 0.35 and 1.07 for predicting no change, mostly through three doubtful measurements among nine"}}, "caution": "Some of these results are doubtful; see the notes after them.", "first": {"name": "Sb2Te2Se", "formula": "Sb2Te2Se", "structure_type": "five planes, like Bi₂Te₃", "edges_against_the_facing_vacuum_eV": {"r2SCAN": {"valence": -5.104, "conduction": -4.239}, "HSE06": {"valence": -5.261, "conduction": -4.224}, "HSE06_with_spin_orbit_shift": {"valence": -5.204, "conduction": -4.442}}, "edges_in_this_cell's_zone": ["0.13 Å⁻¹ from Γ", "Γ"], "gap_eV": 0.762, "least_direct_gap_eV": 0.949, "vacuum_rise_from_far_to_facing_side_eV": 0.0, "before_relaxing": {"symbols": ["Te", "Sb", "Se", "Sb", "Te"], "cell": [[4.245, 0.0, 0.0], [-2.1225, 3.676278, 0.0], [0.0, 0.0, 18.845763]], "positions": [[0.0, 0.0, 7.0], [0.0, 2.450852, 8.415], [2.1225, 1.225426, 9.422881], [0.0, 0.0, 10.430763], [0.0, 2.450852, 11.845763]]}, "relaxed": {"symbols": ["Te", "Sb", "Se", "Sb", "Te"], "cell": [[4.186684, 0.0, 0.0], [-2.093342, 3.625775, 0.0], [0.0, 0.0, 21.052656]], "positions": [[0.0, 0.0, 7.0], [0.0, 2.417183, 8.733736], [2.093342, 1.208592, 10.526328], [-0.0, 0.0, 12.31892], [0.0, 2.417183, 14.052656]]}}, "second": {"name": "SnSe2", "formula": "SnSe2", "structure_type": "octahedra, like CdI₂", "edges_against_the_facing_vacuum_eV": {"r2SCAN": {"valence": -6.34, "conduction": -5.214}, "HSE06": {"valence": -6.574, "conduction": -5.08}, "HSE06_with_spin_orbit_shift": {"valence": -6.52, "conduction": -5.068}}, "edges_in_this_cell's_zone": ["Γ", "M"], "gap_eV": 1.452, "least_direct_gap_eV": 1.83, "vacuum_rise_from_far_to_facing_side_eV": -0.0, "before_relaxing": {"symbols": ["Se", "Sn", "Se"], "cell": [[3.7037, 0.0, 0.0], [-1.85185, 3.207498, 0.0], [0.0, 0.0, 16.922763]], "positions": [[-0.0, 2.138332, 7.0], [0.0, 0.0, 8.461381], [1.85185, 1.069166, 9.922763]]}, "relaxed": {"symbols": ["Se", "Sn", "Se"], "cell": [[3.819432, 0.0, 0.0], [-1.909716, 3.307725, 0.0], [0.0, 0.0, 17.158352]], "positions": [[-0.0, 2.20515, 7.0], [-0.0, 0.0, 8.579176], [1.909716, 1.102575, 10.158352]]}}, "alignment": "type II, with electrons in SnSe₂ and holes in Sb₂Te₂Se, 0.30 eV apart", "barriers_from_first_into_second_eV": {"electron": -0.459, "hole": 1.149}, "stack": {"principal_strains": [[0.0174, 0.0174], [-0.0165, -0.0165]], "spacing_A": 3.541, "rigid_binding_meV_per_A2": 14.2, "rise_of_second_sheet_by_the_dipole_eV": 0.167, "before_relaxing": {"symbols": ["Te", "Sb", "Se", "Sb", "Te", "Te", "Sb", "Se", "Sb", "Te", "Te", "Sb", "Se", "Sb", "Te", "Te", "Sb", "Se", "Sb", "Te", "Te", "Sb", "Se", "Sb", "Te", "Te", "Sb", "Se", "Sb", "Te", "Te", "Sb", "Se", "Sb", "Te", "Se", "Sn", "Se", "Se", "Sn", "Se", "Se", "Sn", "Se", "Se", "Sn", "Se", "Se", "Sn", "Se", "Se", "Sn", "Se", "Se", "Sn", "Se", "Se", "Sn", "Se", "Se", "Sn", "Se"], "cell": [[11.269224, 0.0, 0.0], [-5.634612, 9.759434, 0.0], [0.0, 0.0, 27.640008]], "positions": [[7.244501, 1.394205, 7.0], [4.829668, 0.92947, 8.733736], [5.634612, 3.253145, 10.526328], [7.244501, 1.394205, 12.31892], [4.829668, 0.92947, 14.052656], [6.439557, 5.576819, 7.0], [4.024723, 5.112085, 8.733736], [4.829667, 7.435759, 10.526328], [6.439557, 5.576819, 12.31892], [4.024723, 5.112085, 14.052656], [3.219778, 2.78841, 7.0], [0.804945, 2.323675, 8.733736], [1.609889, 4.647349, 10.526328], [3.219778, 2.78841, 12.31892], [0.804945, 2.323675, 14.052656], [0.0, 0.0, 7.0], [3.219779, 9.294699, 8.733736], [9.659335, 1.85894, 10.526328], [0.0, 0.0, 12.31892], [3.219779, 9.294699, 14.052656], [2.414834, 6.971024, 7.0], [1e-06, 6.506289, 8.733736], [0.804945, 8.829964, 10.526328], [2.414834, 6.971024, 12.31892], [1e-06, 6.506289, 14.052656], [-0.804944, 4.182615, 7.0], [8.049446, 3.71788, 8.733736], [-2.414834, 6.041554, 10.526328], [-0.804944, 4.182615, 12.31892], [8.049446, 3.71788, 14.052656], [-1.609889, 8.365229, 7.0], [-4.024722, 7.900494, 8.733736], [2.414833, 0.464735, 10.526328], [-1.609889, 8.365229, 12.31892], [-4.024722, 7.900494, 14.052656], [-1.568204, 5.591908, 20.640008], [-3.446408, 6.676289, 19.060832], [7.822816, 4.507526, 17.481656], [2.188204, 5.591908, 20.640008], [0.31, 6.676289, 19.060832], [0.31, 4.507526, 17.481656], [5.944612, 5.591908, 20.640008], [4.066408, 6.676289, 19.060832], [4.066408, 4.507526, 17.481656], [0.31, 2.338763, 20.640008], [-1.568204, 3.423145, 19.060832], [9.70102, 1.254382, 17.481656], [4.066408, 2.338763, 20.640008], [2.188204, 3.423145, 19.060832], [2.188204, 1.254382, 17.481656], [7.822816, 2.338763, 20.640008], [5.944612, 3.423145, 19.060832], [5.944612, 1.254382, 17.481656], [-3.446408, 8.845052, 20.640008], [0.31, 0.17, 19.060832], [5.944612, 7.760671, 17.481656], [0.31, 8.845052, 20.640008], [4.066408, 0.17, 19.060832], [-1.568204, 7.760671, 17.481656], [4.066408, 8.845052, 20.640008], [7.822816, 0.17, 19.060832], [2.188204, 7.760671, 17.481656]]}, "relaxed": {"symbols": ["Te", "Sb", "Se", "Sb", "Te", "Te", "Sb", "Se", "Sb", "Te", "Te", "Sb", "Se", "Sb", "Te", "Te", "Sb", "Se", "Sb", "Te", "Te", "Sb", "Se", "Sb", "Te", "Te", "Sb", "Se", "Sb", "Te", "Te", "Sb", "Se", "Sb", "Te", "Se", "Sn", "Se", "Se", "Sn", "Se", "Se", "Sn", "Se", "Se", "Sn", "Se", "Se", "Sn", "Se", "Se", "Sn", "Se", "Se", "Sn", "Se", "Se", "Sn", "Se", "Se", "Sn", "Se"], "cell": [[11.269224, 0.0, 0.0], [-5.634612, 9.759434, 0.0], [0.0, 0.0, 27.728383]], "positions": [[7.246563, 1.392839, 7.000196], [4.832225, 0.921448, 8.709228], [5.634289, 3.254032, 10.489638], [7.249183, 1.394099, 12.25502], [4.812428, 0.923091, 13.967465], [6.439995, 5.57741, 7.000652], [4.020341, 5.112574, 8.705364], [4.833646, 7.433727, 10.488354], [6.439257, 5.580216, 12.242475], [4.02165, 5.131741, 13.946877], [3.218308, 2.789786, 7.000107], [0.807681, 2.323673, 8.703327], [1.60861, 4.64757, 10.478004], [3.217171, 2.782257, 12.252294], [0.795717, 2.329102, 13.981006], [0.001385, 0.000413, 7.000542], [3.213926, 9.295651, 8.707563], [9.657705, 1.85658, 10.489917], [-0.001716, 0.002872, 12.269869], [3.222292, 9.291515, 13.980729], [2.4159, 6.970158, 7.000361], [0.00117, 6.509626, 8.715811], [0.805732, 8.829527, 10.460747], [2.412768, 6.974281, 12.25939], [0.00261, 6.509063, 13.985243], [-0.80682, 4.180743, 7.0], [8.054935, 3.722073, 8.704951], [-2.416504, 6.040414, 10.474403], [-0.799282, 4.180939, 12.26283], [8.05434, 3.695817, 13.95449], [-1.609953, 8.36719, 7.000255], [-4.024405, 7.900064, 8.706668], [2.416874, 0.46871, 10.484492], [-1.611542, 8.364263, 12.263966], [-4.003598, 7.904801, 13.972028], [-1.559555, 5.590259, 20.714445], [-3.446912, 6.681404, 19.121455], [7.815147, 4.530818, 17.5275], [2.184849, 5.594924, 20.716248], [0.309336, 6.67613, 19.104656], [0.313358, 4.501918, 17.500477], [5.94163, 5.595866, 20.728383], [4.063706, 6.676546, 19.124378], [4.067706, 4.486337, 17.533288], [0.311868, 2.334508, 20.715712], [-1.566131, 3.424611, 19.114638], [9.706579, 1.267319, 17.499277], [4.059419, 2.327683, 20.72438], [2.18625, 3.419181, 19.120017], [2.198248, 1.242112, 17.501841], [7.828953, 2.339272, 20.722318], [5.946455, 3.422782, 19.138432], [5.969576, 1.264327, 17.516969], [-3.452985, 8.841275, 20.714698], [0.310059, 0.171484, 19.110138], [5.917056, 7.757721, 17.513171], [0.305098, 8.843688, 20.710128], [4.068857, 0.169773, 19.111342], [-1.574793, 7.76647, 17.499615], [4.06071, 8.854604, 20.716483], [7.827261, 0.16928, 19.112022], [2.184515, 7.751884, 17.502198]]}}, "notes_on_the_results": {"warnings": ["Whatever its alignment is said to be, the junction has next to no gap, by HSE06's or r²SCAN's edges or at the k-points of the strained stack. Electrons can then cross between the sheets, which the stack's coarse k-mesh counts badly, so the dipole, the barriers and the type of alignment are unreliable."]}, "run_times": ["r²SCAN+rVV10 relaxation of a free sheet in VASP, on 8×8 k-points, 2 runs (3 to 5 atoms): 211 to 935 s each on 16 vCPUs (AMD EPYC).", "r²SCAN and HSE06 bands of a free sheet in VASP, on 12×12 k-points, 2 runs (3 to 5 atoms): 139 to 254 s each on 16 vCPUs (AMD EPYC, Intel Xeon).", "r²SCAN bands of a free sheet with spin–orbit coupling in VASP, on 24×24 k-points, 2 runs (3 to 5 atoms): 206 to 372 s each on 16 vCPUs (AMD EPYC).", "r²SCAN+rVV10 search for the stack's spacing in VASP, on 2×2 k-points (62 atoms): 694 s on 60 vCPUs (Intel Xeon).", "r²SCAN+rVV10 relaxation of the stack in VASP, on 2×2 k-points (62 atoms): 799 s on 60 vCPUs (Intel Xeon).", "r²SCAN+rVV10 energy and dipole of the stack in VASP, on 2×2 k-points (62 atoms): 288 s on 60 vCPUs (Intel Xeon).", "r²SCAN+rVV10 energy and dipole of the stack's lower sheet in VASP, on 2×2 k-points (35 atoms): 356 s on 60 vCPUs (AMD EPYC).", "r²SCAN+rVV10 energy and dipole of the stack's upper sheet in VASP, on 2×2 k-points (27 atoms): 190 s on 60 vCPUs (Intel Xeon)."]}